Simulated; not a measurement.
{"formula": "RbZn2(BO3)Cl2", "space_group": "R32", "property": "point defect", "of": {"defect": "Er on Zn's site"}, "method": {"name": "r²SCAN supercell at one k-point, searched from several starting structures in PBEsol, corrected for its size, and set against HSE06's band edges, with the 4f electrons of Er held in the core, as many as Er³⁺ has", "program": "VASP 6.6.1, with our DFT code for the band edges and the permittivity, and pydefect 0.10.1 for the correction", "known_error": "This sort of defect wasn't checked systematically, but donors' levels deeper than 0.1 eV were 0.4 eV from measured ones on average, and anion vacancies' 0.6 eV; any level at which the 4f shell of Er gains or loses an electron is missing, and so is any charge that needs one; formation energies were 0.5 eV off for Schottky and Frenkel pairs, nearly all in halides, and a like calculation of neutral oxygen vacancies was 0.8 eV off."}, "notes": ["Charges from +1 to −1 were calculated, in a supercell of 54 atoms whose images lie 9.9 Å apart. There, at one mean-value k-point, away from Γ, VASP relaxed eleven defect structures with PBEsol, and then, with r²SCAN, the best at each charge that the defect held. A relaxation stops, often at its first step in the second functional, once it is predicted to gain under 4 meV more in the first or 8 meV in the second, and that gain is counted. One that runs out of steps may have up to 50 meV left. The size correction (after Kumagai and Oba) uses a static permittivity of 4.5 to 5.2 by axis.", "Only the nearest neighbours are listed, so longer bonds may be left out.", "The remaining notes are on the crystal's structure and ground state.", "The gap in r²SCAN is typically 20 to 30% too narrow, by our tests."], "caution": "Some of these results are doubtful; see the notes after them.", "values": {"stable_charges": null, "transition_levels": null, "formation_energy_with_fermi_level_at_valence_band_top_eV": null, "formation_energy_with_fermi_level_in_mid_gap_eV": null}, "structure": {"cell": {"a": 4.972, "c": 27.379}, "sites": [["Rb", "3a", 0, 0, 0], ["Zn", "6c", 0, 0, 0.1926], ["B", "3b", 0, 0, 0.5], ["O", "9e", 0.7236, 0, 0.5], ["Cl", "6c", 0, 0, 0.275]], "relaxed_in": "r²SCAN", "starting_structure": "a calculated one from the Open Quantum Materials Database"}, "ground_state": {"method": "r²SCAN", "program": "our DFT code", "energy_above_hull_meV_per_atom": 0, "magnetic_order": "none"}, "notes_on_the_results": {"notes": ["The band edges are HSE06's, by our DFT code, 5.6 eV apart. Aligned by the mean electrostatic potential, HSE06's valence-band top lies 0.90 eV below r²SCAN's, and its conduction-band bottom 0.34 eV above r²SCAN's, whose gap is 4.37 eV with the supercell's settings. Unless it is said below, a deep level stays put while those edges move, so its depth changes by that edge's shift.", "The defect's levels aren't settled, since at a charge of −1 the whole cell rearranged. Started from the same rearrangement, the perfect supercell gains nothing that matters in PBEsol, so the rearrangement is the defect's own, and reaches too far for this cell.", "The study goes on without counting those runs of the defect, so none of the numbers below is settled. That leaves no calculated state at a charge of −1, though one there may be stable. It may lie far lower, so any formation energy below may be far too high, and any charge beyond those that were calculated is a guess. As the Fermi level rises through the gap, the defect's charge goes from +1 to 0. (+1/0) lies 4.38 eV above the valence-band top and 1.23 eV below the conduction-band bottom: its electron traps itself on a single Zn (one with 1 Cl and 3 O neighbours). That comes from the closed shell's own orbital, counted from the band edge, which avoids the self-interaction that spreads such a carrier. This level moves with that edge, so HSE06's shift is no part of its depth. A missing state could only deepen the donor level.", "At a charge of +1, it has 3 O at 2.10 Å and 1 Cl at 2.52 Å, where Zn had 3 O at 1.95 Å and 1 Cl at 2.26 Å. At a charge of 0 the defect has the trapped electron. 47% of its orbital is on one Zn, with 14% on one Cl and 18% in all on two O nearby. The Zn's 3 bonds to O, of 1.93 to 1.99 Å, lengthen by between 0.06 and 0.70 Å, and its bond to Cl, of 2.21 Å, lengthens by 0.11 Å. The Zn moves 0.49 Å relative to those neighbours.", "Formation energy, not settled: 1.33 eV with the Fermi level in mid-gap (−1.48 eV at the valence-band top and 2.90 eV at the conduction-band bottom), under the conditions of growth that favour the defect most, with chemical potentials, counted from the elements at 0 K, of −5.49 eV for Er and 0.00 eV for Zn, in equilibrium with elemental Zn, solid Rb₂ZnCl₄ from the Materials Project and solid ErBO₃ from the Materials Project. Where the energy is below zero, the defect would form until it had moved the Fermi level.", "At a charge of 0 the defect can capture a hole from the valence-band top, which frees 4.38 eV. Its luminescence isn't settled, since its levels aren't, so these numbers are only for information. The atoms then move, by 10.7 amu^½ Å in mass-weighted distance, and give 2.32 eV to phonons, so the emission peaks at 2.06 eV. Of that relaxation, 0.33 eV is the correction for the cell's size, mostly for the ions' polarisation beyond it. The motion and its forces are only those within the cell. By the forces that set off that motion, the phonons' mean energy is 36 meV, and so the Huang–Rhys factor is 64. That makes the band 0.68 eV wide at half its height in the cold, and 0.88 eV at 300 K. The two states' parabolas cross 0.46 eV up, which is the classical barrier to capture without light. Any error in HSE06's gap passes into these energies.", "The 4f electrons of Er are held in the core, so any band edge, level or trapping that they would bring is left out. At a charge of −1 the extra electrons spread widely from each of the search's usual starting structures that settled in PBEsol, whose conduction band lies too low. So four distorted starting structures were relaxed again at a k-point where that band lies 0.75 eV higher. The lowest structure that kept those electrons localised was relaxed in r²SCAN at the usual k-point, but gave no such state there. A DX centre isn't ruled out.", "These further numbers aren't settled. A state at a charge of −1 isn't counted, since the whole cell rearranged. If it is counted, then by r²SCAN's own states, at +1, 0 and −1, without the trapped one, (+1/−1) lies 0.96 eV below the conduction-band bottom."]}, "run_times": {"this_property": ["Our DFT code, r²SCAN single point (9 atoms, 49 k-points): 8 s on 4 vCPUs (AMD EPYC).", "Our DFT code, HSE06 single point with band energies (9 atoms, 32 k-points, bands at 1 k-point): 23 s on 16 vCPUs (AMD EPYC).", "Our DFT code, r²SCAN single point with band energies (9 atoms, 108 k-points, bands at 4 k-points): 10 s on 4 vCPUs (AMD EPYC).", "Our DFT code, r²SCAN DFPT Γ-point phonons, permittivity and Born charges with their ground state (9 atoms, 49 k-points, further k-points of its own for the field's response): 23 s on 16 vCPUs (AMD EPYC).", "pydefect, finite-size charge corrections, 15 runs: 2 to 4 s each on 4 vCPUs, summing to 39 s.", "Its runs, timed or not, include those on the perfect crystal, and any on an element, but not those behind its hull of competing phases."]}}